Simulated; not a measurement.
{"formula": "SrWON2", "space_group": "P1", "property": "refractive index and optical absorption", "method": {"name": "r²SCAN by independent particles, moved to HSE06's gap, without excitons, local fields, phonons or spin–orbit coupling", "program": "dft", "known_error": "In our tests on 54 crystals with direct gaps over 1.2 eV, it missed the refractive index measured below the gap by 3% on average, while Abbe numbers were about a quarter too high, and absorption near the edge was often only half the measured."}, "notes": ["If p, d or f levels of W form a band edge, spin–orbit coupling mixes them, which can brighten a weak or forbidden transition, though not one that parity forbids, and can shrink the spread between polarisations.", "The onsets share the error of HSE06's gap. In our tests on 150 semiconductors to which it gave 1 to 4 eV, HSE06 missed the measured gap by 0.3 eV on average, and was up to about 1 eV too narrow in ionic ones."], "caution": "Some of these results are doubtful; see the notes after them.", "values": {"refractive_index_at_long_wavelengths": 2.87, "electronic_permittivity": 8.24, "refractive_index_at_589_nm": 3.13, "refractive_index_at_589_nm_by_polarisation": {"at 25° from b": 2.97, "at 53° from c": 3.03, "at 48° from a": 3.37}, "birefringence_at_long_wavelengths": 0.259, "birefringence_at_589_nm": 0.402, "abbe_number": null, "onset_of_direct_absorption_at_1_per_μm_eV": 1.63, "onset_above_band_gap_eV": 0.21, "onset_of_direct_absorption_at_10_per_μm_eV": 2.57, "direct_absorption_at_589_nm_per_μm": 5.1, "efficiency_of_an_ideal_solar_cell_0.5_μm_thick_by_direct_absorption_percent": 27.7}, "structure": {"cell": {"a": 5.613, "b": 5.664, "c": 9.802, "alpha": 74.53, "beta": 73.71, "gamma": 60.72}, "sites": [["Sr", "1a", 0, 0, 0], ["Sr", "1a", 0.2345, 0.2729, 0.2445], ["Sr", "1a", 0.4874, 0.5349, 0.4836], ["Sr", "1a", 0.7432, 0.7678, 0.7451], ["W", "1a", 0.1028, 0.1576, 0.6115], ["W", "1a", 0.386, 0.3946, 0.8575], ["W", "1a", 0.6352, 0.6164, 0.1075], ["W", "1a", 0.8409, 0.9211, 0.3731], ["O", "1a", 0.2469, 0.7507, 0.2658], ["O", "1a", 0.2693, 0.1867, 0.7797], ["O", "1a", 0.4949, 0.0039, 0.036], ["O", "1a", 0.773, 0.7159, 0.2675], ["N", "1a", 0.0091, 0.5044, 0.5214], ["N", "1a", 0.2609, 0.7146, 0.7431], ["N", "1a", 0.4762, 0.5272, 0.0013], ["N", "1a", 0.5114, 1.0057, 0.5053], ["N", "1a", 0.7396, 0.2472, 0.2466], ["N", "1a", 0.7596, 0.2258, 0.7665], ["N", "1a", 0.9836, 0.507, 1.0007], ["N", "1a", 0.9972, 0.029, 0.4967]], "relaxed_in": "r²SCAN", "starting_structure": "a calculated one from the Open Quantum Materials Database"}, "ground_state": {"method": "r²SCAN", "program": "dft", "energy_above_hull_meV_per_atom": 0, "magnetic_order": "none"}, "notes_on_the_results": {"notes": ["Every transition is moved up by 0.55 eV, which makes the least direct gap 1.42 eV, as in HSE06. That is also its band gap.", "The transition across r²SCAN's least direct gap, at Γ, is weak: its Kane energy 2|p|²/m is 0.12 eV, as a mean over polarisations. The first transition at that point whose mean Kane energy is 1 eV or more lies 2.02 eV higher.", "Some polarisation reaches 1 per μm at 1.48 eV, and at 2.30 eV all of them do, a spread of 0.82 eV. The first polarisation lies at 30° from a and the last at 41° from b, 78° apart.", "Up to 8 eV, the mean ε₂, smoothed, has peaks of 1.8 at 1.9 eV and 9.5 at 4.9 eV.", "Light of 589 nm lies above the direct gap, so the index there is the real part of a complex one, which we haven't tested and which can change fast with the wavelength. The mean index rises by 0.2414 from 656 to 486 nm, for an Abbe number of 8.8, which doesn't count, since the crystal absorbs at or near those wavelengths.", "Sunlight (AM1.5G) offers 32.1 mA/cm² above the band gap of 1.42 eV, of which a film 500 nm thick on a mirror, with no reflection at its front, absorbs 26.9. With only the radiative loss of a perfect absorber with that gap, a film's efficiency would be 27.7%.", "The remaining notes are on the crystal's structure and ground state.", "At its size, the gap in r²SCAN is typically 20 to 40% too narrow, by our tests, and can be under half the real one."]}, "run_times": {"this_property": ["HSE06 single point with band energies (20 atoms, 75 k-points, bands at 6 k-points): 55 s on 32 vCPUs (AMD EPYC).", "r²SCAN single point with independent-particle optics, 2 runs (20 atoms, 140 k-points): 47 s (1 k-point for the optics, 66 empty bands) and 8.9 min (97 empty bands) on 16 vCPUs (AMD EPYC).", "Together these used 3.1 vCPU-hours."]}}